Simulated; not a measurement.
{"formula": "CsTlMoBr6", "space_group": "P-31c", "property": "orbital make-up of the electronic states", "method": {"name": "r²SCAN+U+rVV10 (U = 2.7 eV on Mo), with Löwdin's projections of the states", "program": "our DFT code", "known_error": "In our tests on eleven compounds of Cr to Ni, VASP's U, which acts on other orbitals than our DFT code's, gave the d states 1 to 9 points more of the valence edge, in one made the lowest empty state another band's, and moved the d states' centre up by up to 0.4 eV and the anion's p down by up to 0.6 in the five where those were compared, while another choice of orbitals often changes a share by 10 to 60% of itself."}, "notes": ["Our DFT code projects the states on free atoms' orbitals, made orthogonal by Löwdin's method, and our own script averages over energy, so counts and shares are approximate.", "A shell's centre is the mean energy of the middle 80% of its filled states, over all its element's atoms, and its marks are the means around their 10% and 90% points. Its count includes its share of the bonds, so a formally empty shell has one too.", "Energies are from the valence-band top, and states are counted down to −17 eV. A shell may have gaps between its marks, so its centre is a mean and needn't be a level. Weight in a distant band can pull a mark far out, and the centre too.", "The U lowers the filled states of the shell that it acts on and raises the empty ones, so these figures depend on its size.", "The shares of the highest filled and the lowest empty state are means over any states that are degenerate with them. Those within 0.3 eV can differ, since a flatter band nearby can outweigh that state.", "The rest of the states lies in shells that aren't named, such as most elements' outer s, or in no orbital, as between the atoms. Most metals' empty p shells aren't projected on, so their neighbours' counts and shares take in part of that weight.", "The empty d shell of Cs isn't projected on, so the other atoms' shares take in part of that weight.", "These states are calculated without spin–orbit coupling, which would split Br 4p, Cs 5p and Tl 6p.", "The remaining notes are on the crystal's structure and ground state.", "r²SCAN+U+rVV10 can choose the wrong magnetic order, or give one to a crystal that really has none."], "caution": "The crystal's structure or ground state is in some doubt; see the notes after the results.", "values": {"filled_shells": {"Cs 5p": {"electrons_per_atom": 6.0, "centre_eV": -7.67, "lower_mark_eV": -7.7, "upper_mark_eV": -7.6}, "Tl 6s": {"electrons_per_atom": 1.6, "centre_eV": -4.4, "lower_mark_eV": -6.3, "upper_mark_eV": 0.0}, "Tl 6p": {"electrons_per_atom": 1.1, "centre_eV": null, "lower_mark_eV": null, "upper_mark_eV": -1.8}, "Mo 4d": {"electrons_per_atom": 4.6, "centre_eV": -3.1, "lower_mark_eV": null, "upper_mark_eV": -0.9}, "Br 4p": {"electrons_per_atom": 5.4, "centre_eV": -2.33, "lower_mark_eV": -3.9, "upper_mark_eV": -1.2}}, "shares_within_0.3_eV_of_the_valence_band_top_percent": {"Br 4p": 59, "Tl 6s": 34, "Mo 4d": 4, "the rest": 2}, "shares_within_0.3_eV_of_the_conduction_band_bottom_percent": {"Br 4p": 58, "Tl 6s": 33, "Mo 4d": 6, "the rest": 3}, "shares_of_the_highest_filled_state_percent": {"Br 4p": 60, "Tl 6s": 34, "Mo 4d": 4, "the rest": 2}, "shares_of_the_lowest_empty_state_percent": {"Br 4p": 53, "Tl 6s": 29, "Mo 4d": 7, "the rest": 11}, "other_spins_edge_below_the_valence_band_top_eV": 0.77, "other_spins_edge_above_the_conduction_band_bottom_eV": 2.74, "top_and_bottom_have_opposite_spins": true}, "structure": {"cell": {"a": 7.277, "c": 15.641}, "sites": [["Cs", "2b", 0, 0, 0], ["Tl", "2c", "1/3", "2/3", 0.25], ["Mo", "2d", "2/3", "1/3", 0.25], ["Br", "12i", 0.0387, 0.3799, 0.6523]], "relaxed_in": "r²SCAN+U+rVV10 (U = 2.7 eV on Mo)", "starting_structure": "a calculated one from the Alexandria database"}, "ground_state": {"method": "r²SCAN+U+rVV10", "program": "our DFT code", "energy_above_hull_meV_per_atom": 88, "magnetic_order": "ferromagnetic", "kind_of_order_is_decided_in_this_method": false}, "notes_on_the_results": {"notes": ["Part of Tl 6p lies far down, among the s bands, which pull its lower mark down to −14.7 eV, and can pull its centre too, which comes out at −5.68 eV, so neither is given as a value.", "Part of Mo 4d lies far down, among the s bands, which pull its lower mark down to −5.7 eV, so that isn't given as a value.", "The highest energy at which Cs 5p holds most of the states is −7.63 eV, and the next band begins 1.90 eV above that.", "The remaining notes are on the crystal's structure and ground state.", "The magnetic order is undecided, since the lowest states are too close to rank with confidence.", "The gap depends on the order: in r²SCAN+U+rVV10 and on the same k-points, another state, with opposed spins and no net moment, has a gap that is 0.07 eV wider.", "The gap in r²SCAN+U+rVV10 may be too narrow, but a U on Mo or W can also open a gap in a crystal that is really a metal."]}, "run_times": {"this_property": ["Our DFT code, r²SCAN+U+rVV10 single point with density of states (18 atoms, 75 k-points, 324-point k-mesh for the density of states, spin-polarised): 2.6 min on 16 vCPUs (Intel Xeon)."]}}